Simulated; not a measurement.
{"material": "amorphous SiO₂/largely crystalline HfO₂ with an oxide layer of 75% Lu and 25% Gd", "family": "dipole layers between amorphous silica and largely crystalline hafnia", "design": {"dopant": "Lu", "codopant": "Gd", "share": 25}, "added_cations_1e14_per_cm2": {"Gd": 1.81, "Lu": 5.44}, "method": "Learned potentials made this structure. NEP89 quenched the two films, and PET-MAD relaxed them, and then, with every mass set to 25 u, melted the middle of the stack at 5000 K, held it at 3200 K for 4.5 ps, cooled it to 1400 K in 9 ps and then to 100 K, and relaxed it. r²SCAN in VASP at 420 eV (PAW, Γ point, dipole correction) then relaxed it for up to 12 steps, towards 0.12 eV/Å. Atoms tagged 0 stayed where the potentials put them, and those tagged 2 moved as one body. A threshold shift is the vacuum step of a blank, which is the same stack with a layer of HfO₂, less this stack's. The learned potential is poor for open 4f shells, so it melted Y in place of Gd, and only the DFT relaxation tells the two apart. There Gd is trivalent, with its 4f electrons held in the core, so their levels are left out of the gap. Our DFT code has no PAW file of Eu, Gd or Yb with 4f in the core, so VASP calculated these cells. The undoped ones are our DFT code's.", "check_against_measurements": "This method missed its check: for six elements, differences between mean shifts were 0.32 V off, where 0.25 was allowed and predicting no change gives 0.44. That supports a large change's direction, and not its size. The other quantities are unchecked. Measured with Gd alone, in other stacks: about −0.35 V from a cap of unknown dose, though +0.11 V without the gate's silicon overlayer (Caraveo-Frescas et al., Applied Physics Letters, 2012). No measured shift was compared for Lu.", "limits": "There is no silicon channel, gate metal or fixed charge, and the layer was put at the interface by hand. The potentials have no explicit long-range electrostatics. PET-MAD's energies favour large dipoles more than r²SCAN's do, so it probably exaggerates differences between layers. The slab's free faces can set its gap. The melt's height is fixed by an assumed volume for each oxide, which the added thickness mostly repeats.", "note": "This is one small glass. Its step scatters from glass to glass by 0.6 to 1.2 V, depending on the layer, so only the mean of many is a prediction. A state's shares are of its weight inside VASP's PAW spheres, and another division would give other shares.", "zero_of_the_shifts": "The blank only adds HfO₂ to HfO₂, which should shift nothing, yet its vacuum step lies 0.26 ± 0.05 V from that of the stack with no layer, for an unknown cause. So the zero of these shifts is unsure by about that much, and those from the blank were mostly more negative than the measured ones.", "threshold_shift_of_all_cells_V": {"mean": -0.373, "standard_error": 0.072, "cells": 128, "mean_from_the_stack_with_no_layer": -0.108}, "r2SCAN": {"vacuum_step_hafnia_less_silica_eV": -3.04, "slab_gap_eV": 2.665, "highest_filled_state_shares": {"O": 0.97, "Si": 0.01, "Hf": 0.0, "Lu": 0.01, "Gd": 0.01}, "lowest_empty_state_shares": {"O": 0.15, "Si": 0.0, "Hf": 0.85, "Lu": 0.0, "Gd": 0.0}, "threshold_shift_V": 1.417, "largest_force_left_eV_per_angstrom": 0.755, "dopants": {"Gd": {"effective_coordination_number": 4.29, "oxygen_bond_angstrom": 2.234, "share_of_its_oxygens_on_Si": 0.56, "share_of_its_oxygens_on_Hf": 0.44}, "Lu": {"effective_coordination_number": 4.81, "oxygen_bond_angstrom": 2.141, "share_of_its_oxygens_on_Si": 0.48, "share_of_its_oxygens_on_Hf": 0.56}}, "Si_O_Si_bridges": 42, "oxygens_on_one_Si": 13, "O_O_bonds": 0}, "structure_from_the_learned_potentials": {"cell_angstrom": [10.5, 10.5, 29.0], "elements": "O Si O Si O O O Si Si Si Si O O O O O O O Si O O O O O O O O Si Si O O O Si Si Si Si O O O O O Si O Si Si O O Si O O O Si Si Si O O Si O O O O O O O O O O Si Si O O Si O O O O Hf O Hf O Hf O O O O O O O Hf O O O O Hf O Hf Hf Hf Hf Hf O O O O O O O O Hf Hf O O O O O O O O Hf Hf O O Hf O Hf O O Hf O Hf O Hf O O Hf O Hf O Hf Hf O Hf O O O Lu Lu O O O Lu O O O O O Gd Gd Lu Lu Lu O O O", "tags": "11100011011101111000110011011101001011001111000111100000000100000100000112211211111112122112122122112222121111211122211212222222211211212212112211111111111111111111", "positions_angstrom": [[4.455, 8.046, 9.338], [3.772, 2.027, 12.05], [6.729, 2.487, 9.868], [8.991, 2.382, 6.281], [5.299, 9.043, 7.18], [9.316, 6.219, 5.195], [4.159, 8.645, 12.159], [9.226, 1.401, 11.094], [4.609, 7.704, 7.763], [9.426, 4.303, 11.027], [6.67, 2.865, 11.445], [1.783, 10.253, 10.102], [9.418, 9.768, 7.542], [1.02, 8.688, 12.146], [6.999, 5.41, 9.497], [10.258, 4.703, 12.361], [4.414, 5.235, 9.304], [3.86, 3.095, 8.068], [1.38, 1.75, 6.64], [6.755, 5.609, 5.187], [3.223, 3.486, 12.568], [7.931, 4.1, 11.666], [10.026, 8.776, 5.194], [5.055, 3.831, 5.928], [5.602, 4.212, 11.422], [8.672, 0.758, 9.734], [8.08, 2.36, 7.635], [4.126, 7.6, 10.868], [5.643, 5.396, 10.314], [5.484, 6.734, 11.184], [10.437, 7.407, 7.393], [7.995, 1.787, 12.143], [5.292, 5.45, 5.861], [2.692, 6.386, 6.212], [2.665, 0.884, 9.356], [8.342, 5.941, 8.821], [4.385, 7.22, 16.797], [9.516, 5.376, 9.812], [0.071, 2.704, 6.553], [8.96, 0.892, 5.576], [2.058, 4.288, 9.776], [0.564, 9.554, 10.911], [3.169, 0.941, 13.023], [7.554, 0.906, 16.751], [9.948, 10.167, 6.044], [8.339, 5.241, 7.38], [8.464, 3.611, 5.362], [7.535, 1.502, 8.874], [6.011, 8.272, 14.122], [9.938, 2.801, 10.637], [6.892, 4.336, 14.233], [4.161, 2.634, 6.546], [5.199, 0.071, 7.695], [8.218, 5.172, 5.761], [0.951, 0.298, 6.042], [2.693, 2.35, 5.874], [10.4, 7.28, 5.762], [2.547, 5.174, 7.305], [3.906, 0.121, 8.673], [10.223, 8.697, 9.828], [8.208, 7.57, 8.661], [5.4, 6.366, 7.228], [3.919, 6.022, 5.178], [6.625, 0.3, 8.403], [1.715, 1.569, 8.203], [3.307, 1.826, 10.507], [4.995, 1.237, 6.569], [9.597, 8.398, 8.392], [3.162, 4.442, 8.633], [3.12, 7.67, 7.106], [1.366, 6.71, 5.36], [4.558, 7.889, 13.61], [9.025, 8.152, 16.511], [1.845, 9.732, 23.818], [1.846, 6.234, 23.822], [6.985, 1.219, 18.262], [2.636, 4.793, 20.04], [1.843, 2.732, 23.818], [0.439, 1.19, 16.091], [6.618, 6.171, 20.071], [2.199, 0.797, 19.49], [1.201, 6.157, 20.209], [9.114, 0.352, 16.785], [2.079, 2.823, 19.938], [0.857, 0.52, 18.04], [4.25, 4.484, 21.809], [8.361, 4.491, 17.983], [9.499, 4.49, 21.808], [2.996, 7.983, 23.394], [3.413, 9.568, 19.488], [10.25, 0.308, 11.661], [9.503, 7.982, 21.809], [0.877, 9.64, 20.198], [2.992, 0.982, 23.391], [6.771, 0.985, 22.005], [9.153, 6.159, 17.134], [0.41, 9.732, 22.289], [5.66, 6.234, 22.293], [2.154, 8.033, 19.784], [7.544, 8.104, 19.885], [9.496, 0.989, 21.806], [1.525, 4.484, 22.004], [9.536, 9.736, 23.757], [9.534, 2.736, 23.758], [3.771, 6.616, 19.782], [9.538, 6.234, 23.764], [10.368, 2.531, 14.69], [6.289, 9.833, 20.265], [10.031, 9.198, 18.015], [7.332, 4.166, 19.678], [6.775, 4.485, 22.003], [1.083, 10.147, 15.243], [8.756, 2.748, 19.953], [7.022, 6.164, 16.604], [4.246, 0.984, 21.808], [7.097, 6.234, 23.822], [4.287, 9.735, 23.766], [9.141, 7.349, 18.902], [6.869, 4.155, 16.248], [8.242, 0.984, 23.39], [4.298, 6.302, 13.604], [4.287, 6.231, 23.762], [8.246, 7.983, 23.393], [1.53, 7.983, 22.003], [2.992, 4.482, 23.393], [7.094, 2.736, 23.82], [6.777, 7.982, 22.004], [5.656, 2.735, 22.292], [7.096, 9.732, 23.819], [7.789, 1.1, 20.113], [6.168, 2.626, 20.28], [5.658, 9.733, 22.293], [3.754, 1.239, 18.249], [3.198, 4.908, 18.137], [0.407, 2.734, 22.289], [1.342, 8.162, 17.952], [8.244, 4.484, 23.392], [1.521, 0.983, 22.002], [0.708, 4.306, 15.521], [0.409, 6.235, 22.293], [1.728, 2.803, 16.481], [5.117, 6.259, 18.316], [4.252, 7.989, 21.811], [4.284, 2.733, 23.761], [0.614, 5.74, 16.936], [4.86, 4.375, 13.657], [3.702, 3.099, 17.274], [5.445, 2.051, 12.276], [2.763, 6.812, 10.977], [9.2, 4.842, 15.427], [8.709, 3.502, 13.712], [3.337, 8.45, 14.594], [6.263, 8.131, 18.34], [5.796, 4.296, 18.192], [1.901, 5.433, 14.543], [6.44, 10.269, 16.409], [2.391, 7.076, 16.05], [1.939, 5.087, 11.772], [2.165, 9.762, 13.473], [5.233, 10.176, 18.415], [6.756, 8.182, 15.996], [8.702, 9.84, 19.414], [4.922, 3.737, 15.738], [7.608, 2.26, 15.885]]}, "structure_after_r2SCAN": {"cell_angstrom": [10.5, 10.5, 29.0], "elements": "O Si O Si O O O Si Si Si Si O O O O O O O Si O O O O O O O O Si Si O O O Si Si Si Si O O O O O Si O Si Si O O Si O O O Si Si Si O O Si O O O O O O O O O O Si Si O O Si O O O O Hf O Hf O Hf O O O O O O O Hf O O O O Hf O Hf Hf Hf Hf Hf O O O O O O O O Hf Hf O O O O O O O O Hf Hf O O Hf O Hf O O Hf O Hf O Hf O O Hf O Hf O Hf Hf O Hf O O O Lu Lu O O O Lu O O O O O Gd Gd Lu Lu Lu O O O", "tags": "11100011011101111000110011011101001011001111000111100000000100000100000112211211111112122112122122112222121111211122211212222222211211212212112211111111111111111111", "positions_angstrom": [[4.514, 8.04, 9.344], [3.853, 2.032, 12.062], [6.765, 2.471, 9.872], [8.991, 2.382, 6.281], [5.299, 9.043, 7.18], [9.316, 6.219, 5.195], [4.262, 8.635, 12.194], [9.278, 1.377, 11.072], [4.609, 7.704, 7.763], [9.506, 4.284, 10.972], [6.752, 2.847, 11.444], [1.822, 10.264, 10.146], [9.418, 9.768, 7.542], [1.054, 8.669, 12.164], [7.012, 5.404, 9.503], [10.332, 4.685, 12.318], [4.418, 5.22, 9.334], [3.86, 3.095, 8.068], [1.38, 1.75, 6.64], [6.755, 5.609, 5.187], [3.361, 3.506, 12.598], [8.021, 4.071, 11.634], [10.026, 8.776, 5.194], [5.055, 3.831, 5.928], [5.691, 4.204, 11.44], [8.696, 0.747, 9.722], [8.08, 2.36, 7.635], [4.178, 7.613, 10.869], [5.666, 5.373, 10.318], [5.498, 6.702, 11.21], [10.437, 7.407, 7.393], [8.068, 1.783, 12.142], [5.292, 5.45, 5.861], [2.692, 6.386, 6.212], [2.678, 0.898, 9.364], [8.342, 5.941, 8.821], [4.488, 7.105, 16.811], [9.545, 5.371, 9.778], [0.071, 2.704, 6.553], [8.96, 0.892, 5.576], [2.076, 4.288, 9.797], [0.596, 9.531, 10.918], [3.259, 0.968, 13.075], [7.745, 0.836, 16.736], [9.948, 10.167, 6.044], [8.339, 5.241, 7.38], [8.464, 3.611, 5.362], [7.552, 1.487, 8.864], [6.173, 8.146, 14.131], [10.008, 2.772, 10.618], [7.061, 4.275, 14.188], [4.161, 2.634, 6.546], [5.199, 0.071, 7.695], [8.218, 5.172, 5.761], [0.951, 0.298, 6.042], [2.693, 2.35, 5.874], [10.4, 7.28, 5.762], [2.547, 5.174, 7.305], [3.906, 0.121, 8.673], [10.257, 8.694, 9.82], [8.208, 7.57, 8.661], [5.4, 6.366, 7.228], [3.919, 6.022, 5.178], [6.625, 0.3, 8.403], [1.715, 1.569, 8.203], [3.348, 1.824, 10.532], [4.995, 1.237, 6.569], [9.597, 8.398, 8.392], [3.162, 4.442, 8.633], [3.12, 7.67, 7.106], [1.366, 6.71, 5.36], [4.692, 7.851, 13.63], [9.226, 8.076, 16.474], [2.185, 9.662, 23.79], [2.186, 6.164, 23.794], [7.203, 1.124, 18.259], [2.832, 4.697, 19.988], [2.184, 2.662, 23.79], [0.633, 1.122, 16.024], [6.816, 6.112, 20.054], [2.41, 0.718, 19.401], [1.425, 6.083, 20.191], [9.308, 0.291, 16.745], [2.185, 2.717, 19.98], [1.051, 0.424, 17.975], [4.59, 4.415, 21.78], [8.567, 4.442, 17.981], [9.84, 4.42, 21.779], [3.336, 7.913, 23.365], [3.638, 9.475, 19.405], [10.275, 0.281, 11.658], [9.844, 7.912, 21.781], [1.156, 9.578, 20.18], [3.333, 0.913, 23.362], [7.111, 0.915, 21.977], [9.341, 6.082, 17.132], [0.75, 9.662, 22.26], [6.001, 6.164, 22.264], [2.384, 7.952, 19.728], [7.737, 8.046, 19.821], [9.837, 0.919, 21.778], [1.865, 4.415, 21.976], [9.876, 9.666, 23.728], [9.874, 2.667, 23.73], [3.959, 6.519, 19.732], [9.878, 6.164, 23.736], [10.45, 2.469, 14.714], [6.524, 9.77, 20.24], [10.226, 9.13, 17.961], [7.532, 4.103, 19.63], [7.115, 4.416, 21.974], [1.292, 10.091, 15.186], [8.968, 2.694, 19.922], [7.171, 6.123, 16.633], [4.586, 0.914, 21.78], [7.437, 6.164, 23.793], [4.627, 9.665, 23.738], [9.309, 7.298, 18.859], [7.07, 4.12, 16.19], [8.582, 0.915, 23.362], [4.32, 6.279, 13.654], [4.627, 6.162, 23.733], [8.586, 7.913, 23.364], [1.87, 7.914, 21.974], [3.333, 4.412, 23.364], [7.434, 2.666, 23.791], [7.117, 7.913, 21.976], [5.997, 2.665, 22.264], [7.436, 9.663, 23.791], [8.048, 1.038, 20.077], [6.418, 2.54, 20.264], [5.998, 9.663, 22.265], [3.939, 1.174, 18.21], [3.409, 4.731, 18.124], [0.748, 2.665, 22.261], [1.504, 8.08, 17.927], [8.584, 4.415, 23.364], [1.862, 0.914, 21.973], [0.821, 4.226, 15.534], [0.75, 6.165, 22.264], [1.932, 2.719, 16.404], [5.325, 6.18, 18.26], [4.592, 7.92, 21.783], [4.624, 2.664, 23.732], [0.773, 5.624, 16.951], [5.026, 4.381, 13.623], [3.897, 2.994, 17.175], [5.528, 2.034, 12.276], [2.786, 6.889, 10.983], [9.31, 4.78, 15.439], [8.883, 3.504, 13.634], [3.517, 8.495, 14.611], [6.435, 8.085, 18.293], [6.016, 4.214, 18.163], [1.912, 5.378, 14.494], [6.647, 10.179, 16.398], [2.528, 7.037, 15.962], [2.024, 5.116, 11.805], [2.342, 9.713, 13.371], [5.448, 10.136, 18.412], [7.011, 8.124, 15.958], [8.928, 9.769, 19.388], [5.106, 3.728, 15.691], [7.735, 2.208, 15.909]]}, "run_times": ["melt and quench of 2 cells with the learned potential PET-MAD, 64 runs (164 atoms): 4,223 to 5,994 s each on 4 vCPUs (AMD EPYC).", "r²SCAN relaxation in VASP, 128 runs (164 atoms): 2,207 to 19,687 s each on 16 vCPUs (AMD EPYC, Intel Xeon).", "HSE06 single point in VASP, 4 runs (164 atoms): 1,446 to 2,193 s each on 16 vCPUs (AMD EPYC)."]}